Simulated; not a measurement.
{"material": "monolayer PtS₂ on NiTe₂", "family": "contacts to monolayer semiconductors", "design": {"channel": "PtS2", "contact": "NiTe2", "face": null}, "system": "monolayer PtS₂ on NiTe₂", "channel": "PtS₂", "contact": "NiTe₂", "contact_structure": "1T", "contact_face": "(0001)", "method": "One unstrained sheet on a slab of the contact, relaxed in r²SCAN+rVV10 by our DFT code, with 0.1 eV of Gaussian smearing, from a structure that the learned potential PET-MAD had chosen and relaxed. The free sheet's HSE06 band edges, with spin–orbit shifts from r²SCAN in VASP, are placed by the electrostatic potential at the sheet's innermost atoms. The values are the cells' weighted mean.", "check_against_measurements": {"summary": "Against published spectra of 18 monolayers on clean conductors (such as those of Bruix et al.), hole barriers were 0.20 eV off (root mean square, and 0.64 at worst), and the change from one channel to another 0.13 eV off, while three monolayer transistors' electron barriers (Xing et al. and Liu et al.) were 0.16 to 0.63 eV under the calculated ones. The change from one contact to another is much less sure: in those spectra it was 0.23 eV off, no better than predicting no change (0.20), and in devices, mostly of thicker flakes that were calculated as one sheet, it was 0.34 eV off against 0.42, a gain that rests on one laboratory's series, with only 5 of 14 large calculated changes measured at half their size or more. One more measured contact gave no result, as its relaxation didn't settle. A later comparison, with one spectrum each of MoSSe, WSSe, PtTe₂, phosphorene, arsenene and PbI₂ (such as that of Sakano et al.), was worse: their hole barriers were 0.38 eV off (0.73 for phosphorene), and a change of channel 0.41 eV, against 0.73 for predicting none. Beyond those, only the dichalcogenides of Mo and W, PtSe₂, InSe and GaSe were compared. The other properties, the metallic compounds and most of the other contacts weren't.", "properties": {"electron barrier": {"bar": "missed, with an error of 0.23 eV in a change of contact in spectra, against 0.20 for predicting no change, though it met the bar in devices and, over all the spectra, for a change of channel", "least_change_taken_as_resolved": "0.45 eV"}, "hole barrier": {"bar": "missed, with an error of 0.23 eV in a change of contact in spectra, against 0.20 for predicting no change, though it met the bar in devices and, over all the spectra, for a change of channel", "least_change_taken_as_resolved": "0.45 eV"}}, "failed": {"a barrier's change between two contacts, against spectra": "an error in a change of 0.23 eV, against a bar of 0.40 and 0.20 for predicting no change, though it beat that against devices"}}, "limits": "This is an ideal, clean and static contact to an undoped sheet, unlike a metal that is evaporated straight onto one. The free sheet's edges are moved rigidly, which leaves out the contact's screening of the gap and the mixing of their states. Barriers read from transistors can be far lower. Only pure Fe, Co and Ni have spin, and no charge density wave is looked for, though a contact's free top layer can relax into one. The sheet can shift one thin slab's work function by up to about 0.3 eV.", "definitions": "The electron barrier is the sheet's conduction edge less the Fermi level, and the hole barrier the Fermi level less its valence edge. The spacing is between the two facing planes of atoms. The work of separation parts the two without letting either relax.", "free_sheet": {"structure": "1T", "lattice_A": [3.523, 3.523], "ionisation_energy_eV": 6.964, "electron_affinity_eV": 4.313}, "values": {"electron_barrier_eV": 0.681, "hole_barrier_eV": 1.969, "work_function_of_slab_underside_eV": 4.665, "vacuum_level_change_on_adding_sheet_eV": 0.326, "rigid_work_of_separation_J_per_m2": 0.297, "spacing_between_outer_planes_A": 3.301}, "cells": [{"contact_thickness": "2 layers", "contact_strains": [-0.0029, -0.0029], "area_A2": 204.26, "weight": 1, "values": {"electron_barrier_eV": 0.681, "hole_barrier_eV": 1.969, "work_function_of_slab_underside_eV": 4.665, "vacuum_level_change_on_adding_sheet_eV": 0.326, "rigid_work_of_separation_J_per_m2": 0.297, "spacing_between_outer_planes_A": 3.301}, "largest_force_eV_per_A": 0.004, "structure_from_learned_potential": {"cell_A": [[-1.762, -15.256, 0.0], [12.331, -9.154, 0.0], [0.0, 0.0, 27.755]], "symbols": ["Pt", "S", "S", "Pt", "S", "S", "Pt", "S", "S", "Pt", "S", "S", "Pt", "S", "S", "Pt", "S", "S", "Pt", "S", "S", "Pt", "S", "S", "Pt", "S", "S", "Pt", "S", "S", "Pt", "S", "S", "Pt", "S", "S", "Pt", "S", "S", "Pt", "S", "S", "Pt", "S", "S", "Pt", "S", "S", "Pt", "S", "S", "Pt", "S", "S", "Pt", "S", "S", "Te", "Te", "Te", "Te", "Te", "Te", "Te", "Te", "Te", "Te", "Te", "Te", "Te", "Te", "Te", "Te", "Ni", "Ni", "Ni", "Ni", "Ni", "Ni", "Ni", "Ni", "Ni", "Ni", "Ni", "Ni", "Ni", "Ni", "Ni", "Ni", "Te", "Te", "Te", "Te", "Te", "Te", "Te", "Te", "Te", "Te", "Te", "Te", "Te", "Te", "Te", "Te", "Te", "Te", "Te", "Te", "Te", "Te", "Te", "Te", "Te", "Te", "Te", "Te", "Te", "Te", "Te", "Te", "Ni", "Ni", "Ni", "Ni", "Ni", "Ni", "Ni", "Ni", "Ni", "Ni", "Ni", "Ni", "Ni", "Ni", "Ni", "Ni", "Te", "Te", "Te", "Te", "Te", "Te", "Te", "Te", "Te", "Te", "Te", "Te", "Te", "Te", "Te", "Te"], "positions_A": [[4.397, -31.046, 19.493], [4.405, -29.009, 20.754], [6.155, -30.033, 18.281], [2.651, -27.987, 19.489], [2.646, -25.952, 20.752], [4.424, -26.968, 18.263], [0.879, -24.946, 19.495], [0.874, -22.91, 20.755], [2.626, -23.929, 18.253], [9.693, -34.094, 19.489], [9.692, -32.059, 20.74], [11.457, -33.077, 18.24], [7.931, -31.046, 19.488], [7.94, -29.015, 20.754], [9.69, -30.021, 18.238], [6.174, -27.994, 19.501], [6.164, -25.954, 20.749], [7.943, -26.988, 18.253], [4.406, -24.936, 19.489], [4.412, -22.904, 20.748], [6.169, -23.923, 18.227], [2.643, -21.894, 19.5], [2.646, -19.853, 20.753], [4.405, -20.89, 18.26], [0.888, -18.829, 19.493], [0.884, -16.787, 20.738], [2.66, -17.83, 18.237], [11.452, -31.044, 19.488], [11.463, -29.006, 20.752], [13.216, -30.012, 18.282], [9.698, -27.994, 19.494], [9.687, -25.959, 20.752], [11.452, -26.969, 18.239], [7.926, -24.945, 19.489], [7.928, -22.911, 20.749], [9.676, -23.913, 18.263], [6.174, -21.892, 19.488], [6.173, -19.857, 20.752], [7.935, -20.853, 18.254], [4.409, -18.846, 19.488], [4.392, -16.81, 20.739], [6.164, -17.824, 18.238], [2.645, -15.788, 19.468], [2.658, -13.761, 20.739], [4.408, -14.751, 18.238], [0.89, -12.744, 19.494], [0.88, -10.71, 20.753], [2.649, -11.719, 18.239], [11.446, -24.939, 19.488], [11.454, -22.907, 20.754], [13.199, -23.93, 18.236], [9.69, -21.885, 19.502], [9.692, -19.843, 20.755], [11.465, -20.882, 18.282], [7.929, -18.832, 19.494], [7.924, -16.796, 20.751], [9.69, -17.824, 18.238], [7.917, -18.315, 15.106], [4.872, -16.055, 15.129], [1.79, -13.688, 15.131], [-1.348, -11.422, 15.083], [8.402, -14.462, 15.085], [5.246, -12.203, 15.095], [2.226, -9.917, 15.105], [-0.875, -7.624, 15.151], [8.801, -10.674, 15.115], [5.738, -8.37, 15.117], [2.652, -6.133, 15.08], [-0.442, -3.792, 15.105], [9.261, -6.876, 15.115], [6.19, -4.534, 15.096], [3.044, -2.282, 15.13], [0.029, -0.028, 15.093], [9.259, -16.529, 13.803], [6.167, -14.243, 13.804], [3.077, -11.941, 13.749], [0.007, -9.649, 13.798], [9.699, -12.69, 13.762], [6.599, -10.421, 13.796], [3.542, -8.148, 13.764], [0.435, -5.848, 13.799], [10.14, -8.906, 13.791], [7.056, -6.597, 13.793], [3.963, -4.313, 13.803], [0.883, -2.042, 13.75], [8.792, -20.343, 13.766], [5.74, -18.047, 13.748], [2.647, -15.762, 13.839], [-0.428, -13.47, 13.803], [7.064, -16.26, 12.483], [3.964, -13.993, 12.51], [0.872, -11.684, 12.48], [10.134, -18.557, 12.502], [7.481, -12.454, 12.494], [4.415, -10.172, 12.457], [1.327, -7.875, 12.499], [10.571, -14.743, 12.5], [7.931, -8.64, 12.52], [4.854, -6.343, 12.493], [1.766, -4.078, 12.482], [11.018, -10.921, 12.453], [6.603, -20.085, 12.455], [3.518, -17.784, 12.509], [0.458, -15.502, 12.511], [9.699, -22.377, 12.493], [7.927, -18.308, 9.633], [4.844, -16.019, 9.633], [1.762, -13.731, 9.633], [-1.321, -11.442, 9.633], [8.368, -14.493, 9.633], [5.285, -12.205, 9.633], [2.202, -9.917, 9.633], [-0.881, -7.628, 9.633], [8.808, -10.679, 9.633], [5.725, -8.391, 9.633], [2.642, -6.102, 9.633], [-0.44, -3.814, 9.633], [9.249, -6.865, 9.633], [6.166, -4.577, 9.633], [3.083, -2.288, 9.633], [0.0, 0.0, 9.633], [9.249, -16.528, 8.338], [6.166, -14.239, 8.338], [3.083, -11.951, 8.338], [0.0, -9.662, 8.338], [9.689, -12.714, 8.338], [6.606, -10.425, 8.338], [3.523, -8.137, 8.338], [0.44, -5.848, 8.338], [10.129, -8.9, 8.338], [7.047, -6.611, 8.338], [3.964, -4.323, 8.338], [0.881, -2.034, 8.338], [8.808, -20.342, 8.338], [5.725, -18.053, 8.338], [2.642, -15.765, 8.338], [-0.44, -13.476, 8.338], [7.047, -16.273, 7.0], [3.964, -13.985, 7.0], [0.881, -11.696, 7.0], [10.129, -18.562, 7.0], [7.487, -12.459, 7.0], [4.404, -10.171, 7.0], [1.321, -7.882, 7.0], [10.57, -14.748, 7.0], [7.927, -8.645, 7.0], [4.844, -6.357, 7.0], [1.762, -4.068, 7.0], [11.01, -10.934, 7.0], [6.606, -20.087, 7.0], [3.523, -17.799, 7.0], [0.44, -15.51, 7.0], [9.689, -22.376, 7.0]]}, "structure_after_dft": {"cell_A": [[-1.762, -15.256, 0.0], [12.331, -9.154, 0.0], [0.0, 0.0, 27.755]], "symbols": ["Pt", "S", "S", "Pt", "S", "S", "Pt", "S", "S", "Pt", "S", "S", "Pt", "S", "S", "Pt", "S", "S", "Pt", "S", "S", "Pt", "S", "S", "Pt", "S", "S", "Pt", "S", "S", "Pt", "S", "S", "Pt", "S", "S", "Pt", "S", "S", "Pt", "S", "S", "Pt", "S", "S", "Pt", "S", "S", "Pt", "S", "S", "Pt", "S", "S", "Pt", "S", "S", "Te", "Te", "Te", "Te", "Te", "Te", "Te", "Te", "Te", "Te", "Te", "Te", "Te", "Te", "Te", "Te", "Ni", "Ni", "Ni", "Ni", "Ni", "Ni", "Ni", "Ni", "Ni", "Ni", "Ni", "Ni", "Ni", "Ni", "Ni", "Ni", "Te", "Te", "Te", "Te", "Te", "Te", "Te", "Te", "Te", "Te", "Te", "Te", "Te", "Te", "Te", "Te", "Te", "Te", "Te", "Te", "Te", "Te", "Te", "Te", "Te", "Te", "Te", "Te", "Te", "Te", "Te", "Te", "Ni", "Ni", "Ni", "Ni", "Ni", "Ni", "Ni", "Ni", "Ni", "Ni", "Ni", "Ni", "Ni", "Ni", "Ni", "Ni", "Te", "Te", "Te", "Te", "Te", "Te", "Te", "Te", "Te", "Te", "Te", "Te", "Te", "Te", "Te", "Te"], "positions_A": [[4.399, -31.047, 19.558], [4.405, -29.011, 20.808], [6.155, -30.032, 18.325], [2.648, -27.99, 19.554], [2.647, -25.952, 20.805], [4.416, -26.973, 18.312], [0.878, -24.945, 19.555], [0.874, -22.911, 20.806], [2.628, -23.925, 18.305], [9.69, -34.095, 19.547], [9.69, -32.062, 20.79], [11.454, -33.081, 18.295], [7.93, -31.045, 19.546], [7.936, -29.017, 20.805], [9.692, -30.024, 18.295], [6.17, -27.994, 19.561], [6.162, -25.954, 20.797], [7.936, -26.99, 18.305], [4.404, -24.937, 19.544], [4.413, -22.907, 20.796], [6.167, -23.925, 18.287], [2.643, -21.893, 19.561], [2.644, -19.856, 20.808], [4.404, -20.885, 18.311], [0.883, -18.832, 19.558], [0.885, -16.791, 20.796], [2.652, -17.832, 18.299], [11.451, -31.045, 19.547], [11.458, -29.013, 20.805], [13.217, -30.016, 18.326], [9.695, -27.995, 19.555], [9.683, -25.96, 20.805], [11.452, -26.971, 18.301], [7.925, -24.946, 19.545], [7.926, -22.915, 20.797], [9.681, -23.918, 18.312], [6.172, -21.892, 19.544], [6.172, -19.863, 20.805], [7.937, -20.86, 18.306], [4.406, -18.845, 19.554], [4.392, -16.81, 20.797], [6.163, -17.825, 18.301], [2.644, -15.788, 19.536], [2.655, -13.764, 20.797], [4.409, -14.76, 18.3], [0.888, -12.742, 19.557], [0.877, -10.707, 20.805], [2.648, -11.722, 18.301], [11.448, -24.94, 19.553], [11.454, -22.908, 20.808], [13.202, -23.928, 18.299], [9.69, -21.889, 19.561], [9.692, -19.847, 20.805], [11.461, -20.883, 18.325], [7.929, -18.835, 19.555], [7.929, -16.799, 20.805], [9.688, -17.824, 18.295], [7.913, -18.311, 15.01], [4.864, -16.049, 15.018], [1.78, -13.698, 15.019], [-1.346, -11.432, 14.977], [8.388, -14.473, 14.977], [5.254, -12.207, 14.995], [2.214, -9.926, 15.009], [-0.88, -7.627, 15.032], [8.801, -10.681, 15.011], [5.728, -8.38, 15.011], [2.648, -6.126, 14.975], [-0.438, -3.799, 15.009], [9.255, -6.871, 15.01], [6.178, -4.548, 14.996], [3.048, -2.287, 15.019], [0.019, -0.022, 14.995], [9.253, -16.53, 13.697], [6.164, -14.242, 13.695], [3.079, -11.946, 13.663], [0.003, -9.656, 13.695], [9.698, -12.701, 13.673], [6.601, -10.423, 13.696], [3.53, -8.148, 13.674], [0.435, -5.848, 13.695], [10.132, -8.903, 13.694], [7.05, -6.605, 13.694], [3.962, -4.316, 13.694], [0.88, -2.038, 13.664], [8.795, -20.338, 13.674], [5.731, -18.051, 13.663], [2.643, -15.763, 13.723], [-0.435, -13.475, 13.694], [7.054, -16.27, 12.397], [3.959, -13.992, 12.414], [0.876, -11.689, 12.395], [10.13, -18.559, 12.409], [7.485, -12.455, 12.41], [4.409, -10.175, 12.379], [1.321, -7.882, 12.407], [10.571, -14.746, 12.407], [7.928, -8.644, 12.421], [4.848, -6.354, 12.41], [1.76, -4.074, 12.396], [11.014, -10.925, 12.378], [6.6, -20.087, 12.378], [3.519, -17.789, 12.414], [0.451, -15.509, 12.415], [9.689, -22.377, 12.41], [7.927, -18.308, 9.653], [4.844, -16.019, 9.653], [1.762, -13.731, 9.653], [-1.321, -11.442, 9.653], [8.368, -14.493, 9.653], [5.285, -12.205, 9.653], [2.202, -9.917, 9.653], [-0.881, -7.628, 9.653], [8.808, -10.679, 9.653], [5.725, -8.391, 9.653], [2.642, -6.102, 9.653], [-0.44, -3.814, 9.653], [9.249, -6.865, 9.653], [6.166, -4.577, 9.653], [3.083, -2.288, 9.653], [0.0, 0.0, 9.653], [9.249, -16.528, 8.365], [6.166, -14.239, 8.365], [3.083, -11.951, 8.365], [0.0, -9.662, 8.365], [9.689, -12.714, 8.365], [6.606, -10.425, 8.365], [3.523, -8.137, 8.365], [0.44, -5.848, 8.365], [10.129, -8.9, 8.365], [7.047, -6.611, 8.365], [3.964, -4.323, 8.365], [0.881, -2.034, 8.365], [8.808, -20.342, 8.365], [5.725, -18.053, 8.365], [2.642, -15.765, 8.365], [-0.44, -13.476, 8.365], [7.047, -16.273, 7.036], [3.964, -13.985, 7.036], [0.881, -11.696, 7.036], [10.129, -18.562, 7.036], [7.487, -12.459, 7.036], [4.404, -10.171, 7.036], [1.321, -7.882, 7.036], [10.57, -14.748, 7.036], [7.927, -8.645, 7.036], [4.844, -6.357, 7.036], [1.762, -4.068, 7.036], [11.01, -10.934, 7.036], [6.606, -20.087, 7.036], [3.523, -17.799, 7.036], [0.44, -15.51, 7.036], [9.689, -22.376, 7.036]]}}], "run_times": ["starting structure from the learned potential PET-MAD (153 atoms): 45 s on 16 vCPUs (AMD EPYC).", "r²SCAN+rVV10 relaxation in our DFT code (153 atoms): 1,280 s on 60 vCPUs (AMD EPYC).", "r²SCAN+rVV10 single point in our DFT code (153 atoms): 229 s on 60 vCPUs (AMD EPYC).", "r²SCAN+rVV10 single points on the whole and its two parts in our DFT code (153 atoms): 325 s on 60 vCPUs (AMD EPYC)."]}